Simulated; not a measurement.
{"formula": "CoPdP", "space_group": "P4/nmm", "property": "Seebeck coefficient against doping and temperature", "of": {"carriers": "holes"}, "method": {"name": "Boltzmann equation at a constant relaxation time, on HSE06's bands with spin–orbit coupling, as our own script fitted them to its levels and r²SCAN's", "program": "The DFT code and BoltzTraP2 26.3.1", "known_error": "In our tests on five undoped semimetals at 300 K, it had the wrong sign in two, and missed the measured coefficients by 8 to 79 μV/K, while it gave another, Fe₂VAl, a false gap of about 1 eV. In later tests with the DFT code on ScAs and WSi₂, whose bands overlap by over 1 eV, it had the right signs, and missed their small coefficients by up to 7 μV/K. Our only test on a doped crystal whose bands overlap by over 0.1 eV in r²SCAN was Cu₃SbSe₄, which is really a semiconductor, and there it missed measured coefficients by up to 370 μV/K."}, "notes": ["Each mass is that of one parabolic band with as many holes and the same conductivity or Seebeck coefficient. Those are of the holes alone, and count the undoped crystal's own among them.", "The values without an axis are for grains of all orientations side by side.", "While one sign of carrier conducts, the coefficient depends on how the relaxation time changes with energy, and not on its length. The second set of values has scattering in proportion to the density of states, which in doped crystals missed measurements by more, nearly always falling short, and sometimes had the wrong sign. Among undoped semimetals it had the measured sign in CoSi, NbP, NbAs, TaAs and ScAs, but on r²SCAN's bands not in Fe₂VAl.", "Doping only moves the Fermi level in the static crystal's bands, which is crude at 10²¹ per cm³. Phonon drag and polarons are left out, and whether the crystal can be so doped or so heated isn't calculated."], "caution": "Some of these results are doubtful; see the notes after them.", "structure": {"origin_choice": 2, "cell": {"a": 3.584, "c": 5.801}, "sites": [["Co", "2a", 0.75, 0.25, 0], ["Pd", "2c", 0.25, 0.25, 0.3808], ["P", "2c", 0.25, 0.25, 0.7806]], "relaxed_in": "r²SCAN", "starting_structure": "a calculated one from the Materials Project"}, "values": {"net_doping_per_cm3": [1e+18, 1e+19, 1e+20, 1e+21], "seebeck_coefficient_microvolt_per_K": {"300 K": [-10, -10, -10, -2], "600 K": [-17, -17, -16, 3], "900 K": [-18, -18, -16, 9]}, "seebeck_coefficient_with_scattering_by_density_of_states_microvolt_per_K": {"300 K": [29, 29, 29, 15], "600 K": [46, 46, 45, 26], "900 K": [50, 50, 49, 30]}, "seebeck_coefficient_by_axis_microvolt_per_K": {"a": {"300 K": [-21, -21, -21, -6], "600 K": [-37, -37, -35, -6], "900 K": [-42, -42, -40, -4]}, "c": {"300 K": [9, 9, 8, 4], "600 K": [19, 19, 18, 14], "900 K": [28, 28, 27, 27]}}, "conductivity_over_relaxation_time_1e18_per_ohm_m_s": {"300 K": [140, 140, 140, 120], "600 K": [140, 140, 140, 130], "900 K": [140, 140, 140, 140]}, "conductivity_over_relaxation_time_by_axis_1e18_per_ohm_m_s": {"a": {"300 K": [140, 140, 130, 100], "600 K": [140, 140, 130, 110], "900 K": [140, 140, 140, 120]}, "c": {"300 K": [150, 150, 150, 160], "600 K": [150, 150, 150, 170], "900 K": [150, 150, 150, 170]}}, "undoped_seebeck_coefficient_microvolt_per_K": {"300 K": -10, "600 K": -17, "900 K": -18}, "undoped_seebeck_coefficient_with_scattering_by_density_of_states_microvolt_per_K": {"300 K": 29, "600 K": 46, "900 K": 50}, "undoped_seebeck_coefficient_by_axis_microvolt_per_K": {"a": {"300 K": -21, "600 K": -37, "900 K": -42}, "c": {"300 K": 9, "600 K": 19, "900 K": 28}}, "undoped_conductivity_over_relaxation_time_1e18_per_ohm_m_s": {"300 K": 140, "600 K": 140, "900 K": 140}, "undoped_conductivity_over_relaxation_time_by_axis_1e18_per_ohm_m_s": {"a": {"300 K": 140, "600 K": 140, "900 K": 140}, "c": {"300 K": 150, "600 K": 150, "900 K": 150}}, "undoped_carriers_of_each_sign_per_cm3": {"300 K": 7e+20, "600 K": 7.7e+20, "900 K": 8.8e+20}, "fermi_level_below_the_valence_band_top_eV": {"300 K": [0.38, 0.38, 0.39, 0.51], "600 K": [0.39, 0.39, 0.4, 0.52], "900 K": [0.42, 0.42, 0.43, 0.53]}, "conductivity_mass_in_electron_masses": {"300 K": [0.29, 0.29, 0.29, 0.31], "600 K": [0.29, 0.29, 0.3, 0.32], "900 K": [0.31, 0.31, 0.31, 0.33]}, "seebeck_mass_in_electron_masses": {"300 K": [0.72, 0.72, 0.71, 0.67], "600 K": [0.72, 0.72, 0.72, 0.74], "900 K": [0.75, 0.76, 0.76, 0.8]}, "highest_power_factor_over_relaxation_time_1e10_W_per_m_K2_s": {"600 K": 0.091, "900 K": 1.0}, "doping_at_that_power_factor_per_cm3": {"600 K": 1e+21, "900 K": 1e+21}, "seebeck_coefficient_at_that_power_factor_microvolt_per_K": {"600 K": 3, "900 K": 9}, "overlap_of_these_bands_eV": 0.59}, "ground_state": {"method": "r²SCAN", "program": "dft", "energy_above_hull_meV_per_atom": 0, "magnetic_order": "none"}, "notes_on_the_results": {"notes": ["The bands are r²SCAN's, corrected by a fit to HSE06's own levels at 80 k-points. Near the edges the fit misses a point that is left out of it by about 18 meV, on average.", "The bands have an overlap of 0.59 eV, against an overlap of 0.60 eV in r²SCAN with spin–orbit coupling. A narrow gap or an overlap can change much with the method, and these results with it. HSE06 was made self-consistent on a thin k-mesh, which can widen a narrow gap by about 0.05 eV.", "Within 0.3 eV of their top, the valence bands have maxima at Z (one valley), at a point near k = (0.18, 0.18, 0.5) (4 valleys, 0.05 eV lower) and at Z (one valley, 0.24 eV lower). Here k is in the reciprocal axes of the conventional cell. Near the valence band's top the fit misses one of HSE06's own levels by 51 meV, so a valley there may be only the fit's, and the holes' masses and coefficients may be well off. Valleys with a barrier of under 15 meV between them count as one.", "BoltzTraP2 interpolated the bands from 821 k-points that symmetry leaves distinct, and misses further points in and around the overlap by about 6 meV.", "If the real crystal has a gap, even HSE06 may leave it too narrow or closed, since the structure was relaxed without one, which can move the bonds that set it.", "The undoped crystal's own electrons and holes change the coefficient by 10 μV/K or more up to 10²¹ per cm³ at 300 K, up to 10²¹ at 600 K and up to 10²¹ at 900 K, and the second set's often at heavier doping and lower temperature too. Those values, of which some even have their sign reversed, hang on the overlap, and on giving electrons and holes the same relaxation time.", "The undoped values hang on the overlap, and the coefficient above all on the assumption that electrons and holes have the same relaxation time. At 300, 600 and 900 K the two sets disagree even in its sign, so the bands alone don't settle it.", "The highest power factor is sought among the dopings of 10¹⁷ to 10²¹ per cm³ that give the coefficient the carriers' own sign, and leave the Fermi level within 0.5 eV of the overlap. At 600 and 900 K it is still rising at one of those limits. At 300 K there is no such doping. At 600 and 900 K its coefficient is under 100 μV/K in size, so the carriers' own conduction of heat would leave a poor thermoelectric."]}, "run_times": {"this_property": ["r²SCAN+SOC single point with band energies, 11 runs (6 atoms, 640 k-points): from 10 s (bands at 19 k-points) to 17 s (bands at 128 k-points) on 16 vCPUs (AMD EPYC), summing to 2.5 min.", "Gaussian-process model of a hybrid's correction to the bands, 5 runs: 2 s each on 4 vCPUs (AMD EPYC), summing to 10 s.", "HSE06+SOC single point with band energies, 4 runs (6 atoms, 75 k-points, light settings): from 3.0 min (bands at 16 k-points) to 5.4 min (bands at 20 k-points) on 16 vCPUs (AMD EPYC), summing to 16 min.", "BoltzTraP2, band interpolation and Boltzmann transport (6 atoms, 9 bands, 821 irreducible k-points): 45 s on 4 vCPUs (AMD EPYC).", "BoltzTraP2, band interpolation and search for valleys (6 atoms, 9 bands, 821 irreducible k-points): 38 s on 4 vCPUs (AMD EPYC).", "Together these used 5.1 vCPU-hours."]}}